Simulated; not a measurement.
{"formula": "CrIrAl5", "space_group": "P4/mmm", "property": "relaxed structure and formation energy", "method": {"name": "r²SCAN", "program": "dft", "known_error": "On magnetic metals in our tests, it missed measured formation enthalpies by 0.08 eV per atom and volumes by 2% on average. Its competing phases and elements may have used any of our builds. Put on one zero, their energies agreed within 0.13 meV per atom in nine of ten, but about one magnetic run in fifty ended in another state."}, "notes": ["A learned potential took the relaxation's first steps, and DFT finished it. No distortion of lower symmetry was looked for, except any that an order of spins or orbitals brings, so the crystal may be unstable against one.", "The values with spin–orbit coupling rest on a further run, with no atom moved and the spins started along c. All the others leave it out.", "The hull is built from a list of measured and predicted phases of these elements, in the same method. Most of those were relaxed by a learned potential and then loosely by DFT, which in a few left the potential's cell as it was.", "In our tests the cohesive energies of 22 transition metals missed by 0.4 eV per atom on average, and a compound carries its elements' errors in proportion.", "The states at the Fermi level are averaged over about 0.1 eV.", "A label such as Al1 counts that element's sites, in the structure's order.", "The formation energy is relative to antiferromagnetic bcc Cr, fcc Ir and fcc Al.", "Our list of phases has no other structure of this formula, so none was compared.", "r²SCAN puts the magnetic metals Cr, Fe and Co too low in energy beside many of their compounds, so one that has been made can seem unstable, most of all where that element is among its competing phases. In our tests, the formation energies of CoSb, Co₂P, Zr₂Co, HfCo₂, FeGe, FeSi and Cr₃Si lay about 0.1 to 0.2 eV per atom above measured ones, but those of Pt's alloys with Cr or Fe (CrPt₃, FePt, FePt₃ and Fe₃Pt) lay about as far below.", "r²SCAN can give a metal moments that are too large, or that the real one lacks, and can choose the wrong order."], "caution": "Some of these results are doubtful; see the notes after them.", "structure": {"cell": {"a": 4.192, "c": 6.339}, "sites": [["Cr", "1a", 0, 0, 0], ["Ir", "1b", 0, 0, 0.5], ["Al", "1c", 0.5, 0.5, 0], ["Al", "4i", 0, 0.5, 0.2846]], "relaxed_in": "r²SCAN", "before_relaxation": {"source": "a calculated one from the Alexandria database", "space_group": "P4/mmm", "cell": {"a": 4.204, "c": 6.33}, "sites": [["Cr", "1a", 0, 0, 0], ["Ir", "1b", 0, 0, 0.5], ["Al", "1c", 0.5, 0.5, 0], ["Al", "4i", 0, 0.5, 0.2811]]}}, "values": {"formation_energy_eV_per_atom": -0.434, "energy_above_hull_meV_per_atom": 81, "cohesive_energy_eV_per_atom": 4.52, "band_gap_eV": 0.0, "states_at_fermi_level_per_eV_per_atom": 0.36, "unenhanced_sommerfeld_coefficient_mJ_per_K2_per_mol_of_atoms": 0.86, "density_g_per_cm3": 5.65, "volume_Å3_per_atom": 15.92, "magnetic_order": "ferromagnetic", "kind_of_order_is_decided_in_this_method": false, "net_moment_μB_per_formula_unit": 3.3, "formation_energy_with_spin_orbit_eV_per_atom": -0.429, "band_gap_with_spin_orbit_eV": 0.0, "states_at_fermi_level_with_spin_orbit_per_eV_per_atom": 0.36, "dimensions_of_bonding": 3, "is_polar": false, "nearest_neighbours_Å": {"Ir–Al": 2.5, "Al–Al": 2.73, "Cr–Al": 2.77}, "neighbours": {"Cr": "12 Al (8 at 2.77 and 4 at 2.96 Å)", "Ir": "8 Al at 2.50 Å [cube]", "Al1": "8 Al at 2.77 Å and 4 Cr at 2.96 Å [cuboctahedron]", "Al2": "2 Ir at 2.50 Å, 7 Al (1 at 2.73, 2 at 2.77 and 4 at 2.96 Å) and 2 Cr at 2.77 Å"}, "shortest_distances_of_other_pairs_Å": {"Cr–Ir": 3.17}, "lowest_mixture_of_other_formulas": [{"formula": "IrAl3", "space_group": "P6_3/mmc", "share_of_atoms": 0.571, "formation_energy_eV_per_atom": -0.742, "structure_is_from": "the Materials Project"}, {"formula": "CrAl3", "space_group": "I4/mmm", "share_of_atoms": 0.286, "formation_energy_eV_per_atom": -0.201, "structure_is_from": "the Materials Project"}, {"formula": "CrAl", "space_group": "Pm-3m", "share_of_atoms": 0.143, "formation_energy_eV_per_atom": -0.232, "structure_is_by_analogy": true}], "energy_above_that_mixture_meV_per_atom": 81}, "notes_on_the_results": {"notes": ["The magnetic order is undecided, since the lowest states are too close to rank with confidence."]}, "run_times": {"relaxation_and_ground_state": ["The learned potential PET-OMat, first guess at the structure, which DFT may not use (7 atoms): 9 s on 4 vCPUs (Intel Xeon).", "r²SCAN single point, 10 runs (spin-polarised): from 10 s (7 atoms, 96 k-points) to 28 s (7 atoms, 810 k-points) on 4 vCPUs (Intel Xeon), summing to 3.2 min.", "r²SCAN single point, 6 runs (spin-polarised): from 7 s (14 atoms, 392 k-points) to 39 s (28 atoms, 128 k-points, light settings) on 16 vCPUs, summing to 91 s.", "r²SCAN relaxation, 6 runs (spin-polarised): from 6 s (14 atoms, 243 k-points, 4 steps) to 21 s (14 atoms, 392 k-points, 4 steps) on 16 vCPUs, summing to 71 s.", "r²SCAN single point (28 atoms, 196 k-points, spin-polarised): 2.8 min on 16 vCPUs (Intel Xeon).", "r²SCAN single point with band energies (7 atoms, 784 k-points, bands at 193 k-points, spin-polarised): 13 s on 16 vCPUs (Intel Xeon).", "r²SCAN single point with density of states (7 atoms, 245 k-points, 1,960-point k-mesh for the density of states, spin-polarised): 6 s on 16 vCPUs (AMD EPYC).", "r²SCAN+SOC single point with density of states (7 atoms, 245 k-points, 1,960-point k-mesh for the density of states): 18 s on 16 vCPUs (Intel Xeon).", "Together these used 1.9 vCPU-hours."]}}